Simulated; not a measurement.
{"formula": "Cs2KTbCl6", "space_group": "Fm-3m", "property": "relaxed structure and formation energy", "method": {"name": "r²SCAN+rVV10", "program": "our DFT code", "known_error": "On compounds with a large volume per atom in our tests, it missed measured formation enthalpies by 0.06 eV per atom and volumes by 1.7% on average. Its competing phases and elements may have used one too. Put on one zero, their energies agreed within 0.13 meV per atom in nine of ten, but about one magnetic run in fifty ended in another state."}, "notes": ["A learned potential took the relaxation's first steps, and DFT finished it. No distortion of lower symmetry was looked for, except any that an order of spins or orbitals brings, so the crystal may be unstable against one.", "The hull is built from a list of measured and predicted phases of these elements, in the same method. Most of those were relaxed by a learned potential and then loosely by DFT, which in a few left the potential's cell as it was.", "A real form can lie above another if it is made at high pressure or temperature. DFT can also misrank two forms, as r²SCAN puts rutile above anatase, and hcp Co above bcc.", "Tb is calculated as trivalent, with its 4f electrons held in the core, so their moment and levels are left out. Its PAW file is pslibrary's, regenerated with an added f projector that was set by agreement with VASP.", "Holding 4f in the core leaves false steps in formation energy from one lanthanide to the next. The energy above the hull mostly cancels these steps. A frozen 4f shell overstates the lanthanides' contraction. In our r²SCAN tests against measured cells, insulators' volumes were typically 2% too large with Pr or Nd and 1 to 2% too small with Dy to Tm, against 0.5% too large with Y, La or Lu.", "The gap in r²SCAN+rVV10 is usually too narrow, but the 4f levels that are left out, above all Pr's and Tb's, can really lie inside a wide gap, and make the real one narrower still."], "caution": "Some of these results are doubtful; see the notes after them.", "structure": {"cell": {"a": 11.095}, "sites": [["Cs", "8c", 0.25, 0.25, 0.25], ["K", "4a", 0, 0, 0], ["Tb", "4b", 0.5, 0.5, 0.5], ["Cl", "24e", 0.2635, 0, 0]], "relaxed_in": "r²SCAN+rVV10", "before_relaxation": {"source": "a calculated one from the Materials Project", "space_group": "Fm-3m", "cell": {"a": 11.375}, "sites": [["Cs", "8c", 0.25, 0.25, 0.25], ["K", "4a", 0, 0, 0], ["Tb", "4b", 0.5, 0.5, 0.5], ["Cl", "24e", 0.2668, 0, 0]]}}, "values": {"formation_energy_eV_per_atom": -2.538, "energy_above_hull_meV_per_atom": 13, "band_gap_eV": 5.8, "gap_is_direct": true, "least_direct_gap_eV": 5.8, "density_g_per_cm3": 3.29, "volume_Å3_per_atom": 34.14, "magnetic_order_without_4f_moments": "none", "dimensions_of_bonding": 3, "is_polar": false, "nearest_neighbours_Å": {"Tb–Cl": 2.62, "K–Cl": 2.92, "Cs–Cl": 3.93}, "neighbours": {"Cs": "12 Cl at 3.93 Å [CsCl₁₂ cuboctahedron]", "K": "6 Cl at 2.92 Å [KCl₆ octahedron]", "Tb": "6 Cl at 2.62 Å [TbCl₆ octahedron]", "Cl": "1 Tb at 2.62 Å, 1 K at 2.92 Å and 4 Cs at 3.93 Å"}, "lowest_mixture_of_other_formulas": [{"formula": "Cs3TbCl6", "space_group": "C2/c", "share_of_atoms": 0.667, "formation_energy_eV_per_atom": -2.566, "structure_is_by_analogy": true}, {"formula": "K2TbCl5", "space_group": "Pnma", "share_of_atoms": 0.267, "formation_energy_eV_per_atom": -2.578, "structure_is_from": "the Materials Project"}, {"formula": "KCl", "space_group": "Fm-3m", "share_of_atoms": 0.067, "formation_energy_eV_per_atom": -2.288, "structure_is_from": "the Materials Project"}], "energy_above_that_mixture_meV_per_atom": 13}, "notes_on_the_results": {"notes": ["The formation energy is relative to bcc Cs, bcc K, hcp Tb (taken without spin, though weak 5d moments would lower it by about 20 meV per atom) and Cl₂ molecules.", "Another structure of this formula, one from Alexandria in space group P2_1/c, lies 10 meV per atom below the crystal. That structure has a formation energy of −2.548 eV per atom and 33.9 Å³ per atom, and is listed with 20 atoms in its primitive cell. On its own mesh of k-points, that structure's gap is 5.9 eV in r²SCAN+rVV10.", "The relaxed crystal is itself among the listed phases, one from the Materials Project, and the Materials Project or the COD lists a sample in its space group.", "No moments survive from a start with parallel spins.", "The band gap is direct, at Γ."]}, "run_times": {"relaxation_and_ground_state": ["Our DFT code, r²SCAN+rVV10 single point, 2 runs (10 atoms): 8 s (5×5×5 k-mesh) and 9 s (3×3×3 k-mesh, spin-polarised) on 4 vCPUs (AMD EPYC).", "Our DFT code, r²SCAN+rVV10 relaxation (10 atoms, 3×3×3 k-mesh, 5 steps): 12 s on 4 vCPUs (AMD EPYC).", "Our DFT code, r²SCAN+rVV10 single point with band energies, 2 runs (10 atoms, 3×3×3 k-mesh): 7 s (bands at 2 k-points) and 8 s (bands at 20 k-points) on 4 vCPUs (AMD EPYC).", "Together these used 2.9 vCPU-minutes."]}}